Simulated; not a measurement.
{"formula": "Ba2CaCu2", "space_group": "P4/mbm", "property": "orbital make-up of the electronic states", "method": {"name": "r²SCAN, with Löwdin's projections of the states", "program": "our DFT code", "known_error": "In our tests on 61 crystals, our DFT code and VASP agreed within 0.05 eV on a centre and 1 point on a share nine times in ten, but another choice of orbitals often changes a share by 10 to 60% of itself, and typically moves a centre by 0.1 eV, or by 0.3 for an early metal's d and 0.7 for a metal's p."}, "notes": ["Our DFT code projects the states on free atoms' orbitals, made orthogonal by Löwdin's method, and our own script averages over energy, so counts and shares are approximate.", "A shell's centre is the mean energy of the middle 80% of its filled states, over all its element's atoms, and its marks are the means around their 10% and 90% points. Its count includes its share of the bonds, so a formally empty shell has one too.", "Energies are from the Fermi level, and states are counted down to −12 eV, or −17 for Ba 5p. A shell may have gaps between its marks, so its centre is a mean and needn't be a level. Weight in a distant band can pull a mark far out, and the centre too.", "Densities of states are of both spins, and are converged to about 5%, except beside narrow peaks and in dips. Those at the Fermi level are averaged over about 0.1 eV, so beside a steep edge they take in its tail.", "The rest of the states lies in shells that aren't named, such as most elements' outer s, or in no orbital, as between the atoms. Most metals' empty p shells aren't projected on, so their neighbours' counts and shares take in part of that weight.", "The empty d shells of Ba and Ca are projected on for the shares, and not for the counts.", "The d shells of Ba and Ca are wide enough to take in part of the neighbours' states, so their weight at the Fermi level can be too high.", "These states are calculated without spin–orbit coupling, which would split Ba 5p."], "values": {"filled_shells": {"Ba 5p": {"electrons_per_atom": 6.0, "centre_eV": -14.19, "lower_mark_eV": -14.4, "upper_mark_eV": -14.0}, "Cu 3d": {"electrons_per_atom": 9.9, "centre_eV": -2.82, "lower_mark_eV": -3.2, "upper_mark_eV": -2.4}}, "states_at_the_fermi_level_per_eV_per_atom": 0.58, "mean_states_per_eV_per_atom_in_ranges_from_the_fermi_level": {"−1.5 to 0 eV": 0.5, "−0.3 to 0 eV": 0.71, "0 to 0.3 eV": 0.63, "0 to 1.5 eV": 1.2}, "shares_at_the_fermi_level_percent": {"Ba 5d": 50, "Ca 3d": 16, "Cu 3d": 3, "the rest": 31}, "states_at_the_fermi_level_per_eV_per_atom_of_its_element": {"Ba 5d": 0.72, "Ca 3d": 0.48, "Cu 3d": 0.038}}, "structure": {"cell": {"a": 8.458, "c": 4.709}, "sites": [["Ba", "4g", 0.173, 0.673, 0], ["Ca", "2b", 0, 0, 0.5], ["Cu", "4h", 0.3951, 0.8951, 0.5]], "relaxed_in": "r²SCAN", "starting_structure": "a calculated one from the Alexandria database"}, "ground_state": {"method": "r²SCAN", "program": "our DFT code", "energy_above_hull_meV_per_atom": 106, "magnetic_order": "none"}, "notes_on_the_results": {"notes": ["Within 1.5 eV of the Fermi level the density of states, per eV and atom and averaged over about 0.1 eV, is highest (1.83) at +0.70 eV. It stays above half of that from +0.33 to +1.13 eV. Within 1.5 eV of the Fermi level it is lowest (0.25) at −0.75 eV."]}, "run_times": {"this_property": ["Our DFT code, r²SCAN single point with density of states, 2 runs (10 atoms, 200 k-points, 896-point k-mesh for the density of states): 24 to 36 s each on 16 vCPUs (AMD EPYC).", "Of these, the runs added for the analysis of the shells (methods run: r²SCAN) used 6.4 vCPU-minutes.", "Of these, the runs added for the analysis of the Fermi level (methods run: r²SCAN) used 9.6 vCPU-minutes.", "A calculation may also rest on runs that weren't added for it."]}}